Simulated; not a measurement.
{"formula": "Zn2MnN3", "space_group": "Cmc2_1", "property": "magnetic ground state among collinear orders", "method": {"name": "r²SCAN", "program": "dft", "known_error": "On insulators without a U in our tests, it told rightly whether a magnet has a net moment or is an antiferromagnet in 124 of 135, missed measured ordered moments by 0.4 μB on average, and gave an order to 9 of 22 that really have none. Its competing phases and elements may have used any of our builds. Put on one zero, their energies agreed within 0.13 meV per atom in nine of ten, but about one magnetic run in fifty ended in another state."}, "notes": ["The moments are spins alone, and a site's is that within a sphere whose radius is about 0.4 of its atom's shortest bond.", "A label such as N1 counts that element's sites, in the structure's order."], "caution": "Some of these results are doubtful; see the notes after them.", "structure": {"cell": {"a": 9.449, "b": 5.494, "c": 5.17}, "sites": [["Zn", "8b", 0.1647, 0.1677, 0], ["Mn", "4a", 0, 0.3343, 0.4875], ["N", "4a", 0, 0.3613, 0.8431], ["N", "8b", 0.1522, 0.1814, 0.3894]], "relaxed_in": "r²SCAN", "starting_structure": "a calculated one from the Alexandria database"}, "values": {"magnetic_order": "antiferromagnetic", "kind_of_order_is_decided_in_this_method": true, "net_moment_μB_per_formula_unit": 0.0, "site_moments_μB": {"Mn": [1.62, -1.62], "N1": [0.06, -0.06]}, "list_of_orders": [{"order": "the ground state's order (spins opposed in none of the Mn–Mn pairs at 3.16 Å, all at 4.49 Å, half at 5.47 Å and all at 5.49 Å)", "energy_meV_per_magnetic_atom": -5.1}, {"order": "parallel spins", "energy_meV_per_magnetic_atom": 0}, {"order": "spins opposed in none of the Mn–Mn pairs at 3.16 Å, none at 4.49 Å, all at 5.47 Å and none at 5.49 Å", "energy_meV_per_magnetic_atom": 1.4}, {"order": "spins opposed in half of the Mn–Mn pairs at 3.16 Å, half at 4.49 Å, 1/4 at 5.47 Å and none at 5.49 Å", "energy_meV_per_magnetic_atom": 22}, {"order": "spins opposed in all of the Mn–Mn pairs at 3.16 Å, all at 4.49 Å, half at 5.47 Å and none at 5.49 Å", "energy_meV_per_magnetic_atom": 50}]}, "ground_state": {"method": "r²SCAN", "program": "dft", "energy_above_hull_meV_per_atom": 40}, "notes_on_the_results": {"notes": ["By their coarse meshes of k-points, the list's energies can be several meV off.", "Spins are parallel out to 3.16 Å, and opposed in all of the Mn–Mn pairs at 4.49 Å and in none at 5.17 Å. The spins form (110) layers 1.6 to 3.2 Å apart, two up and two down.", "This is the lowest state found from 15 collinear starts. The list's distances and energies, per Mn, are from rougher runs with fewer k-points, on the structure relaxed from parallel spins. With the two compared states relaxed and with the full k-points, this state lies 5.6 meV per Mn below parallel spins. The list leaves out further states, from +23 up. In the list, the states at 0 and +50 are metals.", "Without a U, the gap in r²SCAN of a compound with moments on an open d shell can be several times too narrow."]}}